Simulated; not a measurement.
{"formula": "CaMg30FeO32", "space_group": "P4/mmm", "property": "Bader charges", "method": {"name": "r²SCAN+U (U = 2.5 eV on Fe), with Bader's analysis of the density", "program": "our DFT code", "known_error": "In our tests on over 100 crystals, our DFT code's and VASP's mean charges of an element differed by 0.01 e in the median, and by about 0.3 e at most, in perchlorates, where our DFT code's match a calculation with all the electrons."}, "notes": ["Sites are numbered by element in the order of the structure's list, and are given only where an element's atoms differ by 0.05 e or more.", "A Bader charge is not an oxidation state: in a salt it's usually smaller, and in an alloy it also counts how the atoms share the space.", "Our own script averages the atoms' charges, and gives any maximum of the density on a bond between two like atoms of a non-metal or metalloid to those atoms.", "The remaining notes are on the crystal's structure and ground state.", "In our tests on oxides, the gap in r²SCAN with a U missed measured ones by 0.5 eV on average, and was about as often too wide as too narrow.", "r²SCAN+U can choose the wrong magnetic order, or give one to a crystal that really has none."], "caution": "The crystal's structure or ground state is in some doubt; see the notes after the results.", "values": {"mean_charges_e": {"Ca": 1.48, "Mg": 1.74, "Fe": 1.39, "O": -1.72}, "charges_of_unlike_sites_e": {"O1": -1.63, "O2": -1.74, "O3": -1.74, "O4": -1.7, "O5": -1.7, "O6": -1.74, "O7": -1.74, "O8": -1.74}, "mean_basin_volumes_Å3": {"Ca": 9.8, "Mg": 4.5, "Fe": 8.9, "O": 14.2}}, "structure": {"cell": {"a": 8.477, "c": 8.448}, "sites": [["Ca", "1a", 0, 0, 0], ["Mg", "1c", 0.5, 0.5, 0], ["Mg", "1d", 0.5, 0.5, 0.5], ["Mg", "2e", 0, 0.5, 0.5], ["Mg", "2f", 0, 0.5, 0], ["Mg", "4j", 0.2531, 0.2531, 0], ["Mg", "4k", 0.25, 0.25, 0.5], ["Mg", "8s", 0.2547, 0, 0.253], ["Mg", "8t", 0.2506, 0.5, 0.2506], ["Fe", "1b", 0, 0, 0.5], ["O", "2g", 0, 0, 0.262], ["O", "2h", 0.5, 0.5, 0.2502], ["O", "4i", 0, 0.5, 0.251], ["O", "4l", 0.2623, 0, 0], ["O", "4m", 0.2591, 0, 0.5], ["O", "4n", 0.2522, 0.5, 0], ["O", "4o", 0.2514, 0.5, 0.5], ["O", "8r", 0.2496, 0.2496, 0.2499]], "relaxed_in": "r²SCAN+U (U = 2.5 eV on Fe)", "starting_structure": "a calculated one from the Materials Project"}, "ground_state": {"method": "r²SCAN+U", "program": "our DFT code", "energy_above_hull_meV_per_atom": 19, "magnetic_order": "ferromagnetic", "kind_of_order_is_decided_in_this_method": false}, "notes_on_the_results": {"notes": ["The remaining notes are on the crystal's structure and ground state.", "The lowest calculated mixture of competing phases rests on the fitted energy of Fe, with which that metal's compounds are usually off by 0.1 eV for each of its atoms, and seldom by over 0.3. Alloys and other metal-rich compounds of Fe are left out in r²SCAN+U, and one of them might lower the mixture.", "The magnetic order is undecided, since the lowest states are too close to rank with confidence. The spins lie 8.4 Å or more apart and hardly couple, so they would be paramagnetic at all but the lowest temperatures."]}, "run_times": {"this_property": ["Our DFT code, r²SCAN+U single point with Bader charges (64 atoms, 128 k-points, spin-polarised): 6.0 min on 16 vCPUs (Intel Xeon)."]}}